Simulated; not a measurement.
{"formula": "Ba2Pt6ZnGe", "space_group": "C2/m", "property": "relaxed structure and formation energy", "method": {"name": "r²SCAN", "program": "our DFT code", "known_error": "On alloys and other crystals with few anions or none in our tests, it missed measured formation enthalpies by 0.05 eV per atom and volumes by 1.5% on average. Its competing phases and elements may have used any of our builds. Put on one zero, their energies agreed within 0.13 meV per atom in nine of ten, but about one magnetic run in fifty ended in another state."}, "notes": ["A learned potential took the relaxation's first steps, and DFT finished it. No distortion of lower symmetry was looked for, except any that an order of spins or orbitals brings, so the crystal may be unstable against one.", "The values with spin–orbit coupling rest on a further run, with no atom moved. All the others leave it out. In our tests on six compounds, our DFT code and VASP differed by 0.01 eV per atom on average in the coupling's effect on the formation energy.", "The hull is built from a list of measured and predicted phases of these elements, in the same method. Most of those were relaxed by a learned potential and then loosely by DFT, which in a few left the potential's cell as it was.", "In our tests the cohesive energies of 22 transition metals missed by 0.4 eV per atom on average, and a compound carries its elements' errors in proportion.", "The states at the Fermi level are averaged over about 0.1 eV.", "A label such as Pt1 counts that element's sites, in the structure's order.", "The formation energy is relative to bcc Ba, fcc Pt, hcp Zn and diamond Ge.", "Our list of phases has no other structure of this formula, so none was compared."], "values": {"formation_energy_eV_per_atom": -0.707, "energy_above_hull_meV_per_atom": 63, "cohesive_energy_eV_per_atom": 5.06, "band_gap_eV": 0.0, "states_at_fermi_level_per_eV_per_atom": 0.22, "unenhanced_sommerfeld_coefficient_mJ_per_K2_per_mol_of_atoms": 0.52, "density_g_per_cm3": 12.02, "volume_Å3_per_atom": 21.88, "magnetic_order": "none", "formation_energy_with_spin_orbit_eV_per_atom": -0.662, "band_gap_with_spin_orbit_eV": 0.0, "states_at_fermi_level_with_spin_orbit_per_eV_per_atom": 0.25, "dimensions_of_bonding": 3, "is_polar": false, "nearest_neighbours_Å": {"Pt–Ge": 2.46, "Pt–Zn": 2.58, "Ba–Pt": 3.22}, "neighbours": {"Ba": "11 Pt at 3.22 to 3.58 Å and 2 Zn at 3.61 Å", "Pt1": "1 Ge at 2.59 Å, 1 Zn at 2.60 Å, 4 Pt (2 at 2.67 and 2 at 2.71 Å) and 3 Ba (2 at 3.22 and 1 at 3.50 Å) [2 more Pt at 3.40 Å]", "Pt2": "1 Ge at 2.46 Å, 1 Zn at 2.58 Å, 4 Pt at 2.67 to 2.91 Å and 4 Ba at 3.36 to 3.58 Å", "Zn": "6 Pt (4 at 2.58 and 2 at 2.60 Å) and 4 Ba at 3.61 Å", "Ge": "6 Pt (4 at 2.46 and 2 at 2.59 Å)"}, "shortest_distances_of_other_pairs_Å": {"Ba–Ge": 3.76}, "lowest_mixture_of_other_formulas": [{"formula": "BaPt3Ge", "space_group": "P4mm", "share_of_atoms": 0.5, "formation_energy_eV_per_atom": -0.77, "structure_is_from": "our own calculations"}, {"formula": "BaPt2", "space_group": "Fd-3m", "share_of_atoms": 0.3, "formation_energy_eV_per_atom": -0.863, "structure_is_from": "the Materials Project"}, {"formula": "PtZn", "space_group": "P4/mmm", "share_of_atoms": 0.2, "formation_energy_eV_per_atom": -0.632, "structure_is_from": "the Materials Project"}], "energy_above_that_mixture_meV_per_atom": 63}, "structure": {"cell": {"a": 12.404, "b": 5.61, "c": 8.316, "beta": 130.87}, "sites": [["Ba", "4i", 0.2609, 0, 0.816], ["Pt", "4i", 0.248, 0, 0.3823], ["Pt", "8j", 0.0279, 0.2407, 0.2903], ["Zn", "2a", 0, 0, 0], ["Ge", "2d", 0, 0.5, 0.5]], "relaxed_in": "r²SCAN", "before_relaxation": {"source": "a calculated one from the Alexandria database", "space_group": "C2/m", "cell": {"a": 12.516, "b": 5.65, "c": 8.444, "beta": 130.91}, "sites": [["Ba", "4i", 0.2611, 0, 0.8145], ["Pt", "4i", 0.2485, 0, 0.388], ["Pt", "8j", 0.026, 0.2411, 0.2884], ["Zn", "2a", 0, 0, 0], ["Ge", "2d", 0, 0.5, 0.5]]}}, "notes_on_the_results": {"notes": ["No lower state came from starting with parallel spins.", "Its electrons could fill whole bands, but these overlap the next by at least 0.82 eV."]}, "run_times": {"relaxation_and_ground_state": ["The learned potential PET-MAD, first guess at the structure, which DFT may not use (10 atoms): 14 s on 4 vCPUs (Intel Xeon).", "Our DFT code, r²SCAN single point, 2 runs (10 atoms): 14 s (180 k-points, light settings) and 19 s (45 k-points, spin-polarised) on 4 vCPUs (AMD EPYC).", "Our DFT code, r²SCAN single point, 3 runs (10 atoms): from 9 s (180 k-points, spin-polarised, light settings) to 17 s (486 k-points) on 16 vCPUs (AMD EPYC), summing to 36 s.", "Our DFT code, r²SCAN relaxation (10 atoms, 180 k-points, 5 steps): 17 s on 16 vCPUs (AMD EPYC).", "Our DFT code, r²SCAN single point with band energies (10 atoms, 240 k-points, bands at 300 k-points): 31 s on 16 vCPUs (AMD EPYC).", "Our DFT code, r²SCAN single point with density of states (10 atoms, 75 k-points, 600-point k-mesh for the density of states): 11 s on 16 vCPUs (AMD EPYC).", "Our DFT code, r²SCAN+SOC single point with density of states (10 atoms, 75 k-points, 600-point k-mesh for the density of states): 41 s on 16 vCPUs (AMD EPYC).", "Together these used 39 vCPU-minutes."]}}